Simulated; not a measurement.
{"formula": "RuIr2", "space_group": "I4/mmm", "property": "Mössbauer parameters", "of": {"nucleus": "193Ir"}, "method": {"name": "r²SCAN", "program": "dft", "known_error": "These runs use's own PAW data, which differ from the ground state's."}, "notes": ["Spin–orbit coupling is left out, which can move the gradients at and beside Ir. In our tests it moved some heavy elements' by next to nothing, and Bi's in Bi₂Se₃ by over half."], "values": {"sites": {"Ir": {"isomer_shift_mm_per_s": 0.44, "quadrupole_splitting_mm_per_s": 0.3, "Vzz_1e21_V_per_m2": 1.95, "asymmetry": 0, "Vzz_axis": "along c"}}}, "structure": {"cell": {"a": 2.701, "c": 11.484}, "sites": [["Ru", "2a", 0, 0, 0], ["Ir", "4e", 0, 0, 0.336]], "relaxed_in": "r²SCAN", "starting_structure": "a calculated one from the Alexandria database"}, "ground_state": {"method": "r²SCAN", "program": "dft", "energy_above_hull_meV_per_atom": 9, "magnetic_order": "none"}, "notes_on_the_results": {"notes": ["The parameters are for atoms at rest. Velocities are for the γ ray of 73 keV. The splitting has the sign of eQVzz, for the ground level's tabulated quadrupole moment Q of +751 mb (Stone, IAEA, INDC(NDS)-0833, 2021).", "At Ir, a coarser mesh of k-points changes the quadrupole splitting by 0.03 mm/s.", "By Löwdin's projections in the DFT code, Ir's d orbitals hold 7.84 electrons, and dxy + dx²−y² − (dxz + dyz)/2 − dz² is 0.00, with z along the axis of Vzz. These counts move charge from anions to cations, so they compare only between sites with like neighbours, and to about 0.03 electron. A positive imbalance makes Vzz more positive, but uneven p orbitals, which aren't counted, often outweigh it.", "The isomer shift is against Ir metal, from the density at the nucleus by a straight line that is fitted to the measured shifts of 7 sites. So few sites make the known error itself unsure, and five of them are complex ions, which we calculated in salts of our own choice."]}, "run_times": {"this_property": ["r²SCAN single point with electric field gradients (3 atoms, 24,696 k-points): 82 s on 4 vCPUs (Intel Xeon).", "r²SCAN single point with electric field gradients on a coarser k-mesh as a check (3 atoms, 9,000 k-points): 32 s on 4 vCPUs (Intel Xeon).", "r²SCAN single point (3 atoms, 4,608 k-points): 15 s on 4 vCPUs (Intel Xeon).", "Together these used 8.6 vCPU-minutes."]}}